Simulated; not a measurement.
{"material": "amorphous Hf₇₂Si₂₈ oxynitride with 11% N", "family": "amorphous high-κ oxides", "design": {"base": "Hf", "second": "Si", "second_percent": 28, "third": null, "third_percent": 0, "fourth": null, "fourth_percent": 0, "nitrogen": 11}, "nominal_atomic_percent": {"Hf": 24.86, "N": 7.2, "O": 58.27, "Si": 9.67}, "method": "One cell of this glass, which learned potentials quenched from the melt and DFT then relaxed. One cell's values scatter about the glass's. Springs kept the hot anions from pairing. So fast a quench leaves more disorder than a real glass has, and the composition may really crystallise or unmix. VASP then calculated the cells in r²SCAN+rVV10 at one k-point, without spin. A cell counts as relaxed if no force is over 0.15 eV/Å. A learned potential proposes how the ions follow a strain or a field, and directions in which it slides are pinned. That can leave one cell's modulus a fifth too high. The moduli are Voigt's averages, an upper bound. Neighbours are counted within 1.32 times the cation's usual distance to its three nearest anions, and their means are over the cations. The mean bond length averages each kind of bond's median. The formation energy is from the elements' crystals and molecules, whose runs had their own cutoff and k-meshes, with no correction. The electrons' responses are plain r²SCAN's. The spectrum is of independent electrons on a finer mesh, with the empty bands raised by HSE06's shift. Tauc's line is fitted where α is 30,000 to 200,000 per cm, and no gap is given where it ends well below the cells' lowest transitions. The index is at 633 nm, from ε∞ in a finite field, with that spectrum's dispersion.", "check_against_measurements": {"summary": "Against measurements on dense films and bulk glasses of oxides and oxynitrides, this method's mean error, and its root-mean-square error in a change, were: density 1% low and 5% (45 cases); Young's modulus 18% low and 21% (29 cases); index 1% high and 3% (34 cases); dielectric constant κ 3% low and 37% (76 cases); Tauc gap 13% low and 23% (31 cases, and 1 with no value). Over amorphous materials of all sorts, they were 1% high and 2% for 50 bond lengths, and 1% high and 13% for 53 coordination numbers. No formation energy or thermal conductivity was compared.", "properties": {"density": {"bar": "met", "least_change_taken_as_resolved": "12%"}, "Young's modulus": {"bar": "missed, with an error in a change of 21% (23% among films), against a bar of 11% and 64% for predicting no change", "least_change_taken_as_resolved": "26%"}, "refractive index": {"bar": "missed, with an error in a change of 4.1% among films, against a bar of 3.5% and 19% for predicting no change", "least_change_taken_as_resolved": "7%"}, "dielectric constant κ": {"bar": "missed, with an error in a change of 37% (45% among films), against a bar of 15% and 90% for predicting no change", "least_change_taken_as_resolved": "57%"}, "Tauc gap": {"bar": "missed, with an error in a change of 23%, against a bar of 9% and 39% for predicting no change", "least_change_taken_as_resolved": "26%"}, "mean bond length": {"bar": "missed, with an error in a change of 2.7% among films, against a bar of 2% and 22% for predicting no change", "least_change_taken_as_resolved": "4%"}, "mean coordination number": {"bar": "missed, with an error in a change of 13% (15% among films), against a bar of 10% and 69% for predicting no change", "least_change_taken_as_resolved": "17%"}}}, "atoms_in_the_cell": {"Hf": 24, "N": 6, "O": 57, "Si": 9}, "density_g_per_cm3": 7.372, "youngs_modulus_gpa": 119.444, "mean_coordination": 5.455, "mean_bond_length_angstrom": 2.007, "formation_energy_ev_per_atom": -3.276, "static_dielectric_constant": 12.684, "refractive_index": 1.971, "tauc_gap_ev": 4.587, "bulk_modulus_gpa": 95.662, "shear_modulus_gpa": 46.228, "electronic_dielectric_constant": 3.767, "hse06_gap_between_levels_at_gamma_ev": 4.498, "failures": [], "structure_from_the_learned_potential": {"cubic_cell_side_angstrom": 10.792, "positions_angstrom": {"Hf": [[1.254, 1.67, 10.03], [0.619, 9.613, 8.111], [7.134, 5.677, 7.535], [9.098, 4.561, 4.126], [4.735, 4.963, 10.209], [6.189, 9.193, 7.012], [7.109, 2.205, 7.362], [2.253, 5.959, 8.144], [10.11, 7.048, 6.187], [6.386, 10.09, 9.895], [2.662, 8.387, 6.128], [3.773, 0.341, 7.371], [3.41, 8.539, 9.782], [8.798, 10.166, 4.417], [5.953, 4.656, 2.431], [3.47, 5.591, 4.565], [6.459, 1.782, 3.671], [9.908, 4.195, 8.404], [9.855, 7.337, 2.747], [9.278, 0.275, 1.307], [7.872, 5.572, 10.712], [6.848, 7.472, 4.346], [8.96, 8.316, 9.722], [2.7, 3.332, 2.099]], "N": [[2.118, 7.972, 8.202], [3.334, 3.721, 5.682], [8.257, 10.038, 10.679], [4.641, 9.591, 8.473], [0.464, 0.351, 0.813], [4.424, 9.587, 5.788]], "O": [[3.229, 6.401, 6.471], [2.362, 8.943, 0.986], [9.961, 2.89, 4.649], [2.335, 4.935, 3.187], [3.161, 1.506, 8.982], [7.943, 6.219, 3.255], [0.931, 3.27, 0.93], [3.315, 6.428, 9.905], [5.381, 5.958, 4.015], [5.139, 3.063, 9.844], [7.133, 1.709, 5.5], [0.326, 5.645, 7.456], [6.277, 5.902, 9.372], [6.032, 6.401, 1.096], [8.939, 8.063, 4.683], [2.057, 10.326, 6.905], [2.849, 9.765, 3.467], [5.183, 0.277, 3.502], [9.848, 4.728, 2.221], [8.049, 0.667, 3.033], [1.163, 2.148, 6.132], [7.809, 3.831, 8.438], [6.941, 4.112, 0.789], [2.101, 10.154, 9.739], [8.765, 6.203, 8.842], [3.424, 1.03, 5.294], [3.064, 2.001, 0.538], [7.102, 9.554, 5.248], [5.9, 4.286, 6.722], [6.383, 7.233, 6.389], [9.276, 2.272, 1.133], [4.144, 4.582, 1.248], [0.685, 8.417, 5.88], [8.909, 7.146, 0.708], [4.961, 2.117, 7.262], [7.146, 8.49, 8.715], [5.222, 8.686, 0.2], [6.218, 8.461, 2.762], [3.86, 7.486, 2.112], [2.033, 2.256, 3.601], [3.76, 4.478, 8.276], [0.951, 7.757, 2.538], [2.737, 7.478, 4.275], [9.977, 0.392, 5.621], [8.615, 5.437, 6.121], [0.127, 0.617, 8.747], [7.37, 3.645, 3.526], [9.546, 9.405, 2.65], [9.608, 4.41, 10.479], [9.441, 2.531, 7.155], [4.896, 3.013, 3.026], [9.716, 8.503, 7.777], [0.767, 3.363, 9.028], [10.468, 6.112, 4.392], [0.116, 8.773, 10.177], [6.87, 0.317, 8.021], [5.256, 0.683, 10.692]], "Si": [[3.996, 10.497, 4.379], [10.351, 1.953, 5.904], [2.516, 8.275, 2.713], [2.441, 2.373, 5.134], [1.138, 9.748, 0.262], [5.346, 7.805, 1.574], [10.134, 3.625, 1.062], [4.238, 1.814, 10.233], [4.4, 3.658, 6.985]]}}, "structure_relaxed_by_dft": {"cubic_cell_side_angstrom": 10.761, "positions_angstrom": {"Hf": [[1.258, 1.689, 9.991], [0.595, 9.604, 8.062], [7.126, 5.667, 7.517], [9.073, 4.537, 4.134], [4.727, 4.975, 10.201], [6.191, 9.174, 7.001], [7.088, 2.21, 7.381], [2.228, 5.917, 8.137], [10.085, 7.037, 6.153], [6.376, 10.054, 9.878], [2.647, 8.367, 6.115], [3.771, 0.347, 7.335], [3.383, 8.523, 9.737], [8.796, 10.118, 4.406], [5.943, 4.652, 2.448], [3.428, 5.58, 4.543], [6.447, 1.774, 3.679], [9.893, 4.202, 8.364], [9.812, 7.284, 2.714], [9.247, 0.276, 1.322], [7.855, 5.525, 10.672], [6.815, 7.458, 4.333], [8.942, 8.275, 9.694], [2.705, 3.315, 2.103]], "N": [[2.08, 7.944, 8.174], [3.332, 3.706, 5.668], [8.247, 10.0, 10.65], [4.624, 9.549, 8.428], [0.462, 0.373, 0.814], [4.429, 9.544, 5.75]], "O": [[3.18, 6.368, 6.447], [2.356, 8.919, 0.985], [9.94, 2.857, 4.631], [2.285, 4.911, 3.179], [3.147, 1.512, 8.942], [7.894, 6.172, 3.248], [0.934, 3.268, 0.926], [3.306, 6.421, 9.877], [5.346, 5.953, 4.014], [5.135, 3.073, 9.817], [7.087, 1.708, 5.514], [0.318, 5.643, 7.408], [6.272, 5.882, 9.343], [6.002, 6.37, 1.076], [8.898, 8.019, 4.655], [2.057, 10.295, 6.882], [2.823, 9.738, 3.455], [5.165, 0.276, 3.447], [9.816, 4.742, 2.213], [8.038, 0.665, 3.051], [1.173, 2.129, 6.131], [7.794, 3.827, 8.458], [6.919, 4.081, 0.802], [2.086, 10.142, 9.705], [8.761, 6.175, 8.81], [3.435, 1.018, 5.275], [3.06, 2.011, 0.528], [7.087, 9.537, 5.225], [5.908, 4.268, 6.703], [6.395, 7.215, 6.376], [9.247, 2.274, 1.145], [4.135, 4.579, 1.268], [0.663, 8.432, 5.857], [8.885, 7.105, 0.705], [4.949, 2.112, 7.261], [7.121, 8.453, 8.714], [5.195, 8.662, 0.191], [6.214, 8.441, 2.732], [3.845, 7.452, 2.116], [2.018, 2.23, 3.59], [3.773, 4.483, 8.256], [0.935, 7.719, 2.499], [2.696, 7.457, 4.258], [9.956, 0.365, 5.645], [8.613, 5.38, 6.111], [0.127, 0.657, 8.699], [7.353, 3.621, 3.529], [9.527, 9.372, 2.634], [9.599, 4.39, 10.442], [9.416, 2.534, 7.138], [4.867, 3.014, 3.045], [9.665, 8.475, 7.74], [0.82, 3.421, 8.986], [10.438, 6.09, 4.37], [0.11, 8.763, 10.139], [6.856, 0.311, 8.009], [5.235, 0.68, 10.651]], "Si": [[3.996, 10.458, 4.345], [10.329, 1.931, 5.901], [2.494, 8.248, 2.693], [2.442, 2.358, 5.12], [1.131, 9.735, 0.269], [5.323, 7.78, 1.559], [10.11, 3.626, 1.066], [4.229, 1.82, 10.189], [4.4, 3.652, 6.97]]}}, "run_times": ["melt and quench on the learned potential PET-MAD-S 1.6 (with VASP's single points, to correct its pressure), 6 runs (96 to 104 atoms): 7,064 to 12,936 s each on 4 vCPUs (AMD EPYC).", "r²SCAN+rVV10 relaxation in VASP, 6 runs (96 to 104 atoms): 384 to 707 s each on 16 vCPUs (AMD EPYC, Intel Xeon).", "r²SCAN response to a field in VASP, 4 runs (96 to 104 atoms): 875 to 1,916 s each on 16 vCPUs (AMD EPYC, Intel Xeon).", "r²SCAN+rVV10 force constants in VASP, 4 runs (96 to 104 atoms): 448 to 740 s each on 16 vCPUs (AMD EPYC).", "r²SCAN+rVV10 elastic constants in VASP, 6 runs (96 to 104 atoms): 861 to 1,071 s each on 16 vCPUs (AMD EPYC, Intel Xeon).", "HSE06 levels in VASP, 4 runs (96 to 104 atoms): 125 to 291 s each on 16 vCPUs (AMD EPYC, Intel Xeon).", "r²SCAN optical spectrum in VASP, 4 runs (96 to 104 atoms): 580 to 1,079 s each on 16 vCPUs (AMD EPYC, Intel Xeon)."]}